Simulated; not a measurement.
{"formula": "Zr2FeRh", "space_group": "P4/mmm", "property": "magnetocrystalline anisotropy and orbital moments", "method": {"name": "r²SCAN with spin–orbit coupling, in the projected form, by second variation, summed by tetrahedra", "program": "dft", "known_error": "On 20 ferromagnetic metals in our tests, given their measured structures and orders, it had the measured easy direction for 16 and the anisotropy constant within a factor of two for 10, but another order can reverse its sign. r²SCAN has no unique form for spins that can tilt. On 60 random magnets with small cells, in the DFT code but with smearing, older PAW data and coarser k-meshes, the spin–orbit part in its multicollinear form, which we trust less, differed from the projected form's by a median of 21%, and had the other sign for 6. In the projected form, second variation came within 10% of self-consistent runs for 56 of the 58 of those that had both."}, "notes": ["The anisotropy is for 0 K, and includes the dipolar energy. We haven't tested the orbital moments against measurements.", "The remaining notes are on the crystal's structure and ground state.", "r²SCAN puts the magnetic metals Cr, Fe and Co too low in energy beside many of their compounds, so one that has been made can seem unstable, most of all where that element is among its competing phases.", "r²SCAN can give a metal moments that are too large, or that the real one lacks, and can choose the wrong order."], "structure": {"cell": {"a": 3.236, "c": 6.501}, "sites": [["Zr", "2g", 0, 0, 0.2412], ["Fe", "1c", 0.5, 0.5, 0], ["Rh", "1d", 0.5, 0.5, 0.5]], "relaxed_in": "r²SCAN", "starting_structure": "a guess, made by putting other elements into a known structure and scaling its cell"}, "values": {"anisotropy_constant_MJ_per_m3": -0.27, "anisotropy_energy_meV_per_magnetic_atom": -0.12, "easy_plane_at_right_angles_to": "c", "direction_is_clear_of_the_k_point_error": true, "spin_magnetisation_T": 0.15, "orbital_moments_μB": {"spins along c": {"Zr": -0.01, "Fe": 0.031, "Rh": -0.002}, "spins along a": {"Zr": -0.011, "Fe": 0.029, "Rh": 0.007}}}, "ground_state": {"method": "r²SCAN", "program": "dft", "energy_above_hull_meV_per_atom": 45, "magnetic_order": "ferromagnetic"}, "notes_on_the_results": {"notes": ["Spin–orbit coupling is added to the collinear state by second variation. In r²SCAN the spin moments within atomic spheres are Zr −0.25, Fe 1.78, Rh 0.04 μB.", "The spins lie in the plane at right angles to c. Along c they cost 0.116 meV per magnetic atom more, so K = −0.273 MJ/m³, to within about 0.021 from the k-points and how they are summed.", "In meV per magnetic atom, the energy along a less that along c is made of −0.104 from spin–orbit coupling in second variation with smearing, −0.001 from removing the smearing and −0.011 from the dipolar fields between the atoms (without a sample's shape). Half the change in each element's spin–orbit energy is Zr −0.015, Fe −0.029, Rh −0.055. That splits what two elements cause together equally between them, and would add up to the first part if second order were exact.", "Orbital moments are means over a site's atoms, projected on orthogonalised (Löwdin) atomic orbitals, in second variation, and positive where parallel to the atom's spin.", "The anisotropy field 2|K|/M would be 4.7 T, but no field, magnetic hardness or energy product is given as a value where μ₀M is under 0.2 T.", "The dipolar part is summed over the spin density of the run without spin–orbit coupling. It leaves out each atom's field on itself, taking an atom to be all the points that lie nearest to it. With touching spheres as the atoms, it would be −0.010 meV per magnetic atom, in place of −0.011.", "In its projected form, r²SCAN sees the spin density only along the direction that is being tested, so a tilt of the spins away from that direction has no exchange field.", "The finest k-mesh has 4,096 points. The directions' energies are summed on it by tetrahedra, which have no smearing but converge more slowly with the k-mesh. The density, the spin and orbital moments and the elements' shares have a Gaussian smearing of 0.1 eV. The PAW data and the cutoff, of 561 eV, are the defaults of the DFT code."]}, "run_times": {"this_property": ["r²SCAN single point (4 atoms, 512 k-points, spin-polarised): 12 s on 4 vCPUs (Intel Xeon).", "NumPy and SciPy, dipolar sum over the spin density: 2 s on 4 vCPUs (Intel Xeon).", "r²SCAN single point with force-theorem magnetic anisotropy, continued from the converged state (4 atoms, 512 k-points, 4,096-point k-mesh for the non-self-consistent bands, spin-polarised): 77 s on 4 vCPUs (Intel Xeon).", "Together these used 6.1 vCPU-minutes."]}}